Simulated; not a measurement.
{"formula": "Mg2(O2)F5", "space_group": "Cmmm", "property": "lattice thermal conductivity", "of": {"temperature_K": 300}, "method": {"name": "harmonic phonons by finite displacements in r²SCAN", "program": "Our DFT code for the forces and phonopy 4.13 for the interpolation, with our own scripts for the force constants and sums", "known_error": "In our tests of r²SCAN, 11 of 136 crystals with a measured structure had an imaginary mode, and in 7 crystals whose lowest mode was at 20i to 73i cm⁻¹, VASP's lay within 9 cm⁻¹ of it."}, "notes": ["Wavevectors q are in the reciprocal axes of the conventional cell.", "The remaining notes are on the crystal's structure and ground state.", "r²SCAN can choose the wrong magnetic order, or give one to a crystal that really has none."], "caution": "The crystal's structure or ground state is in some doubt; see the notes after the results.", "structure": {"cell": {"a": 3.917, "b": 12.561, "c": 4.015}, "sites": [["Mg", "4i", 0, 0.1541, 0], ["O", "4j", 0, 0.4545, 0.5], ["F", "2a", 0, 0, 0], ["F", "4i", 0, 0.3164, 0], ["F", "4j", 0, 0.145, 0.5]], "relaxed_in": "r²SCAN", "starting_structure": "a calculated one from the Alexandria database"}, "values": {"conductivity_W_per_m_K": null}, "ground_state": {"method": "r²SCAN", "program": "our DFT code", "energy_above_hull_meV_per_atom": 50, "magnetic_order": "ferromagnetic", "kind_of_order_is_decided_in_this_method": false}, "notes_on_the_results": {"notes": ["No conductivity was calculated, since the Boltzmann equation needs every phonon to be real.", "There are imaginary modes at 1 of the 6 wavevectors that were calculated. The lowest calculated mode is 64i cm⁻¹ at q = (1/2, 1/2, 1/2). It has 71% of its kinetic energy on O and 29% on F. O moves furthest. So the crystal would distort at 0 K, unless zero-point motion prevents it. Heat can make such a structure stable, which harmonic phonons can't show.", "The remaining notes are on the crystal's structure and ground state.", "The crystal's relaxation began in space group C2/m with 9 atoms in the primitive cell, and ended within 0.03 Å of the higher symmetry of space group Cmmm.", "The magnetic order is undecided, since the lowest states are too close to rank with confidence.", "Where a spin is spread over several atoms, as here, the gap in r²SCAN was typically about half of HSE06's in our tests."]}, "run_times": {"this_property": ["Our DFT code, r²SCAN single point, 46 runs (spin-polarised): from 15 s (9 atoms, 512 k-points) to 94 s (18 atoms, 256 k-points) on 16 vCPUs, summing to 29 min.", "Our DFT code, PBEsol single point (9 atoms, 100 k-points, spin-polarised): 6 s on 4 vCPUs (Intel Xeon).", "Our DFT code, PBEsol relaxation, 2 runs (9 atoms, spin-polarised): 7 s (200 k-points, 7 steps) and 10 s (405 k-points, 2 steps) on 16 vCPUs (Intel Xeon).", "Our DFT code, PBEsol single point with band energies (9 atoms, 405 k-points, bands at 359 k-points, spin-polarised): 9 s on 16 vCPUs (Intel Xeon).", "Our DFT code, PBEsol single point with band energies (9 atoms, 405 k-points, bands at 44 k-points, spin-polarised): 25 s on 4 vCPUs (Intel Xeon).", "Our DFT code, PBEsol DFPT permittivity and Born charges with their ground state (9 atoms, 405 k-points, further k-points of its own for the field's response, spin-polarised): 31 s on 16 vCPUs (Intel Xeon).", "phonopy, phonon spectrum and thermal properties from given force constants (9 atoms): 3 s on 4 vCPUs (Intel Xeon).", "phonopy, phonon density of states from given force constants (9 atoms): 2 s on 4 vCPUs (Intel Xeon).", "Together these used 8.0 vCPU-hours."]}}